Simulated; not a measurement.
{"formula": "Ti6AgSn", "space_group": "P-6m2", "property": "plasma frequency and Fermi velocity", "method": {"name": "r²SCAN", "program": "The DFT code and BoltzTraP2 26.3.1", "known_error": "In our tests on 28 metals, its plasma frequencies missed the measured ones by 13% in the median and were mostly too high, most of all in the magnets Fe and FeSn, at 1.7 and 2.6 times the measured."}, "notes": ["BoltzTraP2 interpolated the bands from 850 irreducible k-points. The sums over the Fermi surface are at 300 K, without spin–orbit coupling, averaged over magnetic domains. The plasma frequency is Drude's, unscreened. All electrons are taken to have one mean free path λ, which isn't calculated. Correlations that make electrons heavier are left out.", "These are the figures of the magnetic order that is given, and can change much with that order.", "The remaining notes are on the crystal's structure and ground state.", "r²SCAN can give a metal moments that are too large, or that the real one lacks, and can choose the wrong order."], "caution": "The crystal's structure or ground state is in some doubt; see the notes after the results.", "values": {"plasma_frequency_eV": 1.32, "rms_fermi_velocity_1e5_m_per_s": 1.46, "resistivity_times_mean_free_path_1e-16_ohm_m2": 44.6, "lowest_plasma_frequency_eV": 1.3, "highest_plasma_frequency_eV": 1.33, "resistivity_times_mean_free_path_along_best_axis_1e-16_ohm_m2": 44.1, "resistivity_times_mean_free_path_along_worst_axis_1e-16_ohm_m2": 45.7}, "structure": {"cell": {"a": 5.852, "c": 4.781}, "sites": [["Ti", "3j", 0.4996, 0.5004, 0], ["Ti", "3k", 0.8315, 0.1685, 0.5], ["Ag", "1a", 0, 0, 0], ["Sn", "1d", "1/3", "2/3", 0.5]], "relaxed_in": "r²SCAN", "starting_structure": "a calculated one from the Alexandria database"}, "ground_state": {"method": "r²SCAN", "program": "dft", "energy_above_hull_meV_per_atom": 63, "magnetic_order": "antiferromagnetic"}, "notes_on_the_results": {"notes": ["The plasma frequency is 1.33 eV in the ab plane and 1.30 along c, with a root mean square of 1.32. On their own k-mesh, these sums have 0.55 states per eV and atom at the Fermi level.", "The resistivity times λ is 44.1 × 10⁻¹⁶ Ω m² in the ab plane and 45.7 along c, with a harmonic mean of 44.6.", "The remaining notes are on the crystal's structure and ground state.", "In its magnetic order, a distortion strains the crystal by up to 1.0% and shifts atoms by up to 0.05 Å, which is averaged out in the structure that is given."]}, "run_times": {"this_property": ["r²SCAN single point with band energies, 8 runs (16 atoms, 550 k-points, spin-polarised): from 58 s (bands at 56 k-points) to 3.1 min (bands at 320 k-points) on 16 vCPUs, summing to 18 min.", "BoltzTraP2, band interpolation and Boltzmann transport, 4 runs (16 atoms): from 7 s (24 bands, 56 irreducible k-points) to 14 s (26 bands, 850 irreducible k-points) on 4 vCPUs (AMD EPYC), summing to 37 s.", "Together these used 4.7 vCPU-hours."]}}